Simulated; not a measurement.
{"formula": "Na3NdPm2Te6", "space_group": "C2/m", "property": "effective masses", "method": {"name": "r²SCAN+rVV10 without spin–orbit coupling or phonons, as the bare bands' conductivity masses, averaged over each edge's carriers at 300 K", "program": "Our DFT code and BoltzTraP2 26.3.1", "known_error": "We have no test with 4f electrons in the core, and in our tests against HSE06 with spin–orbit coupling, r²SCAN's mean masses were 8% off for the electrons of 12 semiconductors and 13% off for the holes of nine, which were mostly too light."}, "notes": ["A carrier's mass is the harmonic mean over directions.", "The distance to the next band is the least at one k-point, among the states within 0.1 eV of the edge.", "Spin–orbit coupling on its heavy atoms can change the masses markedly.", "Real 4f levels, which are left out, can lie within the gap, and then take the place of a band edge.", "Coordinates of k are in the reciprocal axes of the conventional cell.", "The remaining notes are on the crystal's structure and ground state.", "Nd and Pm are calculated as trivalent, with their 4f electrons held in the core, so those moments and levels are left out. Their PAW files are pslibrary's, regenerated with an added f projector that was set by agreement with VASP.", "The gap in r²SCAN+rVV10 is typically 20 to 30% too narrow, by our tests.", "With spin–orbit coupling a gap in r²SCAN+rVV10 is usually too narrow, so it needn't be nearer the real one than the gap without.", "The ground state's values with spin–orbit coupling are our DFT code's without it, plus the changes that VASP finds in r²SCAN, since our DFT code can't add it with our PAW files that hold 4f electrons in the core."], "caution": "The crystal's structure or ground state is in some doubt; see the notes after the results.", "structure": {"cell": {"a": 7.791, "b": 13.487, "c": 7.877, "beta": 109.25}, "sites": [["Na", "2a", 0, 0, 0], ["Na", "4g", 0, 0.3338, 0], ["Nd", "2d", 0, 0.5, 0.5], ["Pm", "4h", 0, 0.1668, 0.5], ["Te", "4i", 0.2458, 0, 0.7421], ["Te", "8j", 0.2483, 0.3326, 0.7422]], "relaxed_in": "r²SCAN+rVV10", "starting_structure": "a calculated one from the Alexandria database"}, "values": {"electron_mass_mₑ": 0.44, "electron_masses_by_direction_mₑ": {"along b": 0.39, "along a": 0.4, "normal to the ab plane": 0.56}, "electron_density_of_states_mass_mₑ": 1.1, "effective_density_of_conduction_states_at_300_K_per_cm3": 3e+19, "conduction_bottom_at": "zone-boundary point k = (0, 1, 0)", "distance_to_the_next_conduction_band_eV": 0.29, "hole_mass_mₑ": 0.61, "hole_masses_by_direction_mₑ": {"along b": 0.47, "along a": 0.48, "normal to the ab plane": 1.5}, "hole_density_of_states_mass_mₑ": 1.1, "effective_density_of_valence_states_at_300_K_per_cm3": 3e+19, "valence_top_at": "Γ", "distance_to_the_next_valence_band_eV": 0.0}, "ground_state": {"method": "r²SCAN+rVV10", "program": "our DFT code", "energy_above_hull_meV_per_atom": 0, "magnetic_order_without_4f_moments": "none"}, "notes_on_the_results": {"notes": ["Two bands meet at the valence top, to within 5 meV.", "The remaining notes are on the crystal's structure and ground state.", "The ground state's band edges weren't searched for again with spin–orbit coupling, so its gap with that may be too wide."]}, "run_times": {"this_property": ["Our DFT code, r²SCAN+rVV10 single point with band energies, 6 runs (12 atoms, 3×3×3 k-mesh): from 10 s (bands at 46 k-points) to 26 s (bands at 320 k-points) on 16 vCPUs (Intel Xeon), summing to 2.1 min.", "BoltzTraP2, band interpolation and Boltzmann transport (12 atoms, 6 bands, 808 irreducible k-points): 45 s on 4 vCPUs (AMD EPYC).", "Together these used 36 vCPU-minutes."]}}